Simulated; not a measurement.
{"formula": "LiCeIBr4", "space_group": "C2/m", "property": "Bader charges", "method": {"name": "r²SCAN+rVV10, with Bader's analysis of the density", "program": "our DFT code", "known_error": "In our tests on over 100 crystals, our DFT code's and VASP's mean charges of an element differed by 0.01 e in the median, and by about 0.3 e at most, in perchlorates, where our DFT code's match a calculation with all the electrons."}, "notes": ["Sites are numbered by element in the order of the structure's list, and are given only where an element's atoms differ by 0.05 e or more.", "A Bader charge is not an oxidation state: in a salt it's usually smaller, and in an alloy it also counts how the atoms share the space.", "Our own script averages the atoms' charges, and gives any maximum of the density on a bond between two like atoms of a non-metal or metalloid to those atoms.", "The values leave out spin–orbit coupling.", "The remaining notes are on the crystal's structure and ground state.", "r²SCAN leaves the 4f electron of trivalent Ce at the Fermi level, which can make an insulator a metal. A partly filled 4f shell has several states in r²SCAN, and a calculation can end in one that is up to 0.1 eV per atom above the lowest."], "caution": "The crystal's structure or ground state is in some doubt; see the notes after the results.", "structure": {"cell": {"a": 9.584, "b": 9.221, "c": 11.353, "beta": 104.37}, "sites": [["Li", "4i", 0.0973, 0, 0.3616], ["Ce", "4i", 0.4392, 0, 0.7885], ["I", "4i", 0.2852, 0, 0.998], ["Br", "4i", 0.1777, 0, 0.6059], ["Br", "4i", 0.3777, 0, 0.3574], ["Br", "8j", 0.0524, 0.2035, 0.1976]], "relaxed_in": "r²SCAN+rVV10", "starting_structure": "a calculated one from the Alexandria database"}, "values": {"mean_charges_e": {"Li": 0.91, "Ce": 2.0, "I": -0.43, "Br": -0.62}, "charges_of_unlike_sites_e": {"Br1": -0.7, "Br2": -0.57, "Br3": -0.6}, "mean_basin_volumes_Å3": {"Li": 4.1, "Ce": 19.4, "I": 46.8, "Br": 41.1}}, "ground_state": {"method": "r²SCAN+rVV10", "program": "our DFT code", "energy_above_hull_meV_per_atom": 144, "magnetic_order": "none"}, "notes_on_the_results": {"notes": ["The basins leave out 3% of the cell, where the density is under 0.001 electrons per bohr³.", "The remaining notes are on the crystal's structure and ground state.", "The crystal's relaxation moved far from the starting structure.", "At its size, the gap in r²SCAN+rVV10 is typically 20 to 40% too narrow, by our tests, and can be under half the real one.", "Its Ce comes out tetravalent, with no moment, which is doubtful in a compound without N, O, F or Cl: in our tests Ce was trivalent in all 30 such compounds that had a gap and a measured structure, though most of their formulas ask for that. So the real crystal, if it exists, may have moments on Ce, and then a narrower gap or none, whatever the method's usual error."]}, "run_times": {"this_property": ["Our DFT code, r²SCAN+rVV10 single point with Bader charges (14 atoms, 96 k-points): 51 s on 16 vCPUs (Intel Xeon)."]}}